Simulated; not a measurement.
{"formula": "InTe2Se", "space_group": "P2_1/m", "property": "Seebeck coefficient against doping and temperature", "of": {"carriers": "holes"}, "method": {"name": "Boltzmann equation at a constant relaxation time, on r²SCAN's bands with spin–orbit coupling and without rVV10", "program": "The DFT code and BoltzTraP2 26.3.1", "known_error": "In our tests on six undoped semimetals at 300 K, it had the wrong sign in four, and missed the measured coefficients by 9 to 177 μV/K. In later tests with the DFT code on ScAs and WSi₂, whose bands overlap by over 1 eV, it had the right signs, and missed their small coefficients by up to 7 μV/K. Our only test on a doped crystal whose bands overlap by over 0.1 eV in r²SCAN was Cu₃SbSe₄, which is really a semiconductor, and there it missed measured coefficients by up to 340 μV/K. Our checks add no k-points between the lines that a note describes, so a value can occasionally be off by several times what they show, above all where many bands cross near an edge, as in a supercell."}, "notes": ["Each mass is that of one parabolic band with as many holes and the same conductivity or Seebeck coefficient. Those are of the holes alone, and count the undoped crystal's own among them. The Seebeck mass is null where no such band was found.", "While one sign of carrier conducts, the coefficient depends on how the relaxation time changes with energy, and not on its length. The second set of values has scattering in proportion to the density of states, which in doped crystals missed measurements by more, nearly always falling short, and sometimes had the wrong sign. Among undoped semimetals it had the measured sign in CoSi, NbP, NbAs, TaAs and ScAs, but on r²SCAN's bands not in Fe₂VAl.", "Doping only moves the Fermi level in the static crystal's bands, which is crude at 10²¹ per cm³. Phonon drag and polarons are left out, and whether the crystal can be so doped or so heated isn't calculated."], "caution": "Some of these results are doubtful; see the notes after them.", "structure": {"cell": {"a": 4.406, "b": 4.289, "c": 12.587, "beta": 90.52}, "sites": [["In", "2e", 0.1025, 0.25, 0.117], ["Te", "2e", 0.2194, 0.25, 0.3411], ["Te", "2e", 0.2811, 0.25, 0.6391], ["Se", "2e", 0.2726, 0.25, 0.915]], "relaxed_in": "r²SCAN+rVV10", "starting_structure": "a calculated one from the Alexandria database"}, "values": {"net_doping_per_cm3": [1e+18, 1e+19, 1e+20, 1e+21], "seebeck_coefficient_microvolt_per_K": {"300 K": [0, 0, 0, -1], "600 K": [0, 0, -1, -3], "900 K": [-1, -1, -1, -4]}, "seebeck_coefficient_with_scattering_by_density_of_states_microvolt_per_K": {"300 K": [0, 0, 0, -2], "600 K": [0, 0, -1, -5], "900 K": [1, 1, 0, -7]}, "seebeck_coefficient_by_axis_microvolt_per_K": {"best conducting": {"300 K": [0, 0, 0, -1], "600 K": [0, 0, -1, -3], "900 K": [0, -1, -1, -4]}, "second": {"300 K": [0, 0, 0, -1], "600 K": [-1, -1, -1, -3], "900 K": [-1, -1, -1, -5]}, "third": {"300 K": [-3, -3, -3, -4], "600 K": [-18, -17, -15, -6], "900 K": [-91, -90, -81, -12]}}, "conductivity_over_relaxation_time_1e18_per_ohm_m_s": {"300 K": [740, 740, 730, 720], "600 K": [730, 730, 730, 720], "900 K": [730, 730, 730, 720]}, "conductivity_over_relaxation_time_by_axis_1e18_per_ohm_m_s": {"best conducting": {"300 K": [1200, 1200, 1200, 1100], "600 K": [1100, 1100, 1100, 1100], "900 K": [1100, 1100, 1100, 1100]}, "second": {"300 K": [1100, 1100, 1100, 1000], "600 K": [1000, 1000, 1000, 1000], "900 K": [1000, 1000, 1000, 1000]}, "third": {"300 K": [1.6, 1.6, 1.6, 1.5], "600 K": [1.6, 1.6, 1.6, 1.5], "900 K": [1.9, 1.9, 1.8, 1.6]}}, "undoped_seebeck_coefficient_microvolt_per_K": {"300 K": 0, "600 K": 0, "900 K": -1}, "undoped_seebeck_coefficient_with_scattering_by_density_of_states_microvolt_per_K": {"300 K": 0, "600 K": 0, "900 K": 1}, "undoped_seebeck_coefficient_by_axis_microvolt_per_K": {"best conducting": {"300 K": 0, "600 K": 0, "900 K": 0}, "second": {"300 K": 0, "600 K": -1, "900 K": -1}, "third": {"300 K": -3, "600 K": -18, "900 K": -92}}, "undoped_conductivity_over_relaxation_time_1e18_per_ohm_m_s": {"300 K": 740, "600 K": 730, "900 K": 730}, "undoped_conductivity_over_relaxation_time_by_axis_1e18_per_ohm_m_s": {"best conducting": {"300 K": 1200, "600 K": 1100, "900 K": 1100}, "second": {"300 K": 1100, "600 K": 1000, "900 K": 1000}, "third": {"300 K": 1.6, "600 K": 1.6, "900 K": 1.9}}, "undoped_carriers_of_each_sign_per_cm3": {"300 K": 4.5e+21, "600 K": 4.5e+21, "900 K": 4.5e+21}, "fermi_level_below_the_valence_band_top_eV": {"300 K": [1.34, 1.34, 1.36, 1.5], "600 K": [1.34, 1.34, 1.36, 1.5], "900 K": [1.34, 1.35, 1.36, 1.5]}, "conductivity_mass_in_electron_masses": {"300 K": [0.47, 0.47, 0.47, 0.48], "600 K": [0.47, 0.47, 0.47, 0.48], "900 K": [0.47, 0.47, 0.47, 0.49]}, "seebeck_mass_in_electron_masses": {"300 K": [null, null, null, null], "600 K": [0.28, 0.28, 0.27, null], "900 K": [0.29, 0.29, 0.27, 0.14]}, "overlap_of_these_bands_eV": 2.41}, "ground_state": {"method": "r²SCAN+rVV10", "program": "dft", "energy_above_hull_meV_per_atom": 85, "magnetic_order": "none"}, "notes_on_the_results": {"notes": ["The undoped crystal's own electrons and holes change the coefficient by 10 μV/K or more up to 10²¹ per cm³ at 300 K, up to 10²¹ at 600 K and up to 10²¹ at 900 K, and the second set's often at heavier doping and lower temperature too. Those values, of which some even have their sign reversed, hang on the overlap, and on giving electrons and holes the same relaxation time. r²SCAN can close a real gap.", "The bands have an overlap of 2.41 eV, against an overlap of 2.51 eV without spin–orbit coupling. A narrow gap or an overlap can change much with the method, and these results with it.", "The sums count the calculated bands' states within 1.2 eV of the band edges, with BoltzTraP2's limit on the Fermi function's argument (fd._FD_XMAX) set to 60. For the second set, our script finds the mean squared velocity at each energy in bins of 0.005 meV, on up to eight randomly shifted k-meshes.", "BoltzTraP2 interpolated the bands from 3,226 k-points that symmetry leaves distinct, and misses further points in and around the overlap by about 5 meV. The crystal's lattice planes lie up to 12.6 Å apart, so each k-point near a band edge was put on a line of 16 across the zone, at right angles to those planes. As a check, the sums were repeated with lines of half as many, and with a Fourier series that is smoother from one line to the next, and on a coarser mesh of the interpolated bands, each time with other random shifts. That changes the given tables of Seebeck coefficients and conductivities by 5% or less, with a coefficient's size taken as at least 86 μV/K and at most 500.", "If the real crystal has a gap, even HSE06 may leave it too narrow or closed, since the structure was relaxed without one, which can move the bonds that set it.", "The undoped values hang on the overlap, and the coefficient above all on the assumption that electrons and holes have the same relaxation time. At 900 K the two sets disagree even in its sign, so the bands alone don't settle it.", "The values without an axis are for grains of all orientations side by side. In so low a symmetry the axes are the conductivity's principal ones, which are found anew at each doping and temperature. It can conduct under 5% as well along the third as it does at best, so the coefficient there is of little use, and a few carriers of the other sign can set it.", "No doping that was calculated gives the coefficient the carriers' own sign, so they have no power factor."]}, "run_times": {"this_property": ["r²SCAN single point (8 atoms, 36 k-points): 5 s on 4 vCPUs (AMD EPYC).", "r²SCAN single point (8 atoms, 378 k-points): 11 s on 16 vCPUs (AMD EPYC).", "r²SCAN single point with band energies (8 atoms, 196 k-points, bands at 270 k-points): 14 s on 16 vCPUs (AMD EPYC).", "r²SCAN+SOC single point with band energies, 4 runs (8 atoms, 240 k-points): from 28 s (bands at 50 k-points) to 74 s (bands at 275 k-points) on 16 vCPUs (AMD EPYC), summing to 3.9 min.", "r²SCAN+SOC single point with band energies, 10 runs (8 atoms, 240 k-points): from 60 s (bands at 241 k-points) to 4.4 min (bands at 240 k-points) on 16 vCPUs (Intel Xeon), summing to 26 min.", "BoltzTraP2, band interpolation and Boltzmann transport, 2 runs (8 atoms, 14 bands, 3,226 irreducible k-points): 2.4 min each on 16 vCPUs (AMD EPYC).", "BoltzTraP2, band interpolation and Boltzmann transport, 2 runs (8 atoms, 14 bands): 2.0 min (2,070 irreducible k-points) and 2.3 min (3,226 irreducible k-points) on 4 vCPUs (AMD EPYC).", "Together these used 9.6 vCPU-hours."]}}